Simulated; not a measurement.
{"formula": "Sr2MoO5", "space_group": "P1", "property": "relaxed structure and formation energy", "method": {"name": "r²SCAN", "program": "dft", "known_error": "On oxides and halides in our tests, it missed measured formation enthalpies by 0.07 eV per atom and volumes by 1% on average. Its competing phases and elements may have used any of our builds. Put on one zero, their energies agreed within 0.13 meV per atom in nine of ten, but about one magnetic run in fifty ended in another state."}, "notes": ["A learned potential took the relaxation's first steps, and DFT finished it. No distortion of lower symmetry was looked for, except any that an order of spins or orbitals brings, so the crystal may be unstable against one.", "The hull is built from a list of measured and predicted phases of these elements, in the same method. Most of those were relaxed by a learned potential and then loosely by DFT, which in a few left the potential's cell as it was.", "In our tests the cohesive energies of 22 transition metals missed by 0.4 eV per atom on average, and a compound carries its elements' errors in proportion.", "A label such as Sr1 counts that element's sites, in the structure's order.", "The formation energy is relative to fcc Sr (ferromagnetic in r²SCAN, unlike the real metal; the moments lower that metal by about 8 meV per Sr atom), bcc Mo and O₂ molecules.", "Our list of phases has no other structure of this formula, so none was compared.", "The gap in r²SCAN is typically 20 to 30% too narrow, by our tests."], "structure": {"cell": {"a": 4.094, "b": 11.025, "c": 11.653, "alpha": 90.01, "beta": 90.03, "gamma": 90.13}, "sites": [["Sr", "1a", 0, 0, 0], ["Sr", "1a", 0.0018, 0.4998, 0.9296], ["Sr", "1a", 0.0087, 0.0083, 0.6485], ["Sr", "1a", 0.4815, 0.2941, 0.5], ["Sr", "1a", 0.4857, 0.2852, 0.1486], ["Sr", "1a", 0.4863, 0.7937, 0.43], ["Sr", "1a", 0.4991, 0.7855, 0.7813], ["Sr", "1a", 0.9906, 0.5084, 0.2809], ["Mo", "1a", 0.4266, 0.7272, 0.0953], ["Mo", "1a", 0.5748, 0.2271, 0.8344], ["Mo", "1a", 0.9138, 0.0664, 0.3347], ["Mo", "1a", 0.9155, 0.5668, 0.5953], ["O", "1a", 0.001, 0.8996, 0.8266], ["O", "1a", 0.0043, 0.2211, 0.8363], ["O", "1a", 0.4843, 0.0722, 0.3364], ["O", "1a", 0.486, 0.5731, 0.5936], ["O", "1a", 0.4944, 0.3943, 0.3265], ["O", "1a", 0.4941, 0.1672, 0.6947], ["O", "1a", 0.4956, 0.1366, 0.9606], ["O", "1a", 0.5008, 0.8846, 0.0755], ["O", "1a", 0.5019, 0.3845, 0.8539], ["O", "1a", 0.5049, 0.6365, 0.9692], ["O", "1a", 0.5056, 0.6674, 0.235], ["O", "1a", 0.507, 0.8942, 0.6032], ["O", "1a", 0.9861, 0.4092, 0.5759], ["O", "1a", 0.9912, 0.3993, 0.1029], ["O", "1a", 0.9888, 0.9092, 0.3545], ["O", "1a", 0.9917, 0.1572, 0.4608], ["O", "1a", 0.9939, 0.6569, 0.4688], ["O", "1a", 0.9969, 0.7211, 0.0933], ["O", "1a", 0.9951, 0.1265, 0.1951], ["O", "1a", 0.9984, 0.6268, 0.7348]], "relaxed_in": "r²SCAN", "before_relaxation": {"source": "a calculated one from the Alexandria database", "space_group": "P1", "cell": {"a": 4.109, "b": 11.286, "c": 11.811, "alpha": 90, "beta": 90.03, "gamma": 90.12}, "sites": [["Sr", "1a", 0, 0, 0], ["Sr", "1a", 0.0008, 0.4999, 0.9331], ["Sr", "1a", 0.0092, 0.0079, 0.6492], ["Sr", "1a", 0.4838, 0.2973, 0.5], ["Sr", "1a", 0.4859, 0.2889, 0.1493], ["Sr", "1a", 0.489, 0.797, 0.4333], ["Sr", "1a", 0.4999, 0.7891, 0.7839], ["Sr", "1a", 0.99, 0.5079, 0.2836], ["Mo", "1a", 0.4323, 0.7276, 0.097], ["Mo", "1a", 0.5683, 0.2276, 0.8361], ["Mo", "1a", 0.9219, 0.0692, 0.3362], ["Mo", "1a", 0.9231, 0.5695, 0.597], ["O", "1a", 0.0012, 0.902, 0.8272], ["O", "1a", 0.0052, 0.2221, 0.838], ["O", "1a", 0.4851, 0.0745, 0.338], ["O", "1a", 0.4862, 0.5753, 0.5952], ["O", "1a", 0.4933, 0.395, 0.3271], ["O", "1a", 0.4937, 0.1694, 0.6948], ["O", "1a", 0.4955, 0.1359, 0.9624], ["O", "1a", 0.5003, 0.8844, 0.0745], ["O", "1a", 0.5013, 0.3843, 0.8584], ["O", "1a", 0.5042, 0.6359, 0.9708], ["O", "1a", 0.5054, 0.6695, 0.2383], ["O", "1a", 0.5072, 0.8949, 0.606], ["O", "1a", 0.9879, 0.4127, 0.5747], ["O", "1a", 0.991, 0.4018, 0.1058], ["O", "1a", 0.9908, 0.9126, 0.3588], ["O", "1a", 0.9935, 0.161, 0.4625], ["O", "1a", 0.9954, 0.6609, 0.4705], ["O", "1a", 0.9953, 0.722, 0.0951], ["O", "1a", 0.9968, 0.1275, 0.1951], ["O", "1a", 0.9992, 0.6278, 0.7382]]}}, "values": {"formation_energy_eV_per_atom": -2.766, "energy_above_hull_meV_per_atom": 69, "cohesive_energy_eV_per_atom": 5.69, "band_gap_eV": 2.17, "gap_is_direct": false, "least_direct_gap_eV": 2.29, "density_g_per_cm3": 4.44, "volume_Å3_per_atom": 16.43, "magnetic_order": "none", "dimensions_of_bonding": 3, "is_polar": true, "nearest_neighbours_Å": {"Mo–O": 1.76, "Sr–O": 2.3}, "neighbours": {"Sr1, Sr2, Sr4 and Sr6": "6 O at 2.30 to 2.67 Å [SrO₆ octahedron, uneven bonds, angles 73 to 106°; 1 more O at 3.09 to 3.10 Å]", "Sr3, Sr5, Sr7 and Sr8": "6 O at 2.40 to 2.80 Å [SrO₆ octahedron, uneven bonds, angles 74 to 113°; 1 more O at 3.20 to 3.21 Å]", "Mo1, Mo2, Mo3 and Mo4": "5 O (4 at 1.76 to 1.81 and 1 at 2.34 Å)", "O1, O5, O12 and O14": "4 Sr at 2.30 to 2.48 Å", "O2, O3, O4 and O18": "2 Mo (1 at 1.76 and 1 at 2.34 Å) (176° apart)", "O6, O7, O10, O11, O16, O17, O19 and O20": "1 Mo at 1.79 to 1.81 Å and 3 Sr at 2.55 to 2.80 Å", "O8, O9, O13 and O15": "1 Mo at 1.78 Å and 2 Sr at 2.55 to 2.58 Å"}, "shortest_distances_of_other_pairs_Å": {"Sr–Sr": 3.53, "Sr–Mo": 3.61}, "lowest_mixture_of_other_formulas": [{"formula": "Sr3MoO6", "space_group": "P1", "share_of_atoms": 0.625, "formation_energy_eV_per_atom": -2.873, "structure_is_by_analogy": true}, {"formula": "SrMoO4", "space_group": "I4_1/a", "share_of_atoms": 0.375, "formation_energy_eV_per_atom": -2.772, "structure_is_from": "the Materials Project"}], "energy_above_that_mixture_meV_per_atom": 69}, "notes_on_the_results": {"notes": ["Through its 6 O, each Sr shares edges with 4 to 6 Sr, and corners with 3 Sr (Sr–O–Sr 114 to 121°) and 3 to 5 Mo. Through its 5 O, each Mo shares corners with 8 Sr and 2 Mo (Mo–O–Mo 176°).", "No moments survive from a start with parallel spins.", "The band gap is indirect, from the zone-boundary point k = (0.5, 0, 0) to Γ. The least direct gap lies at the zone-boundary point k = (0, 0, 0.5). Here k is in the reciprocal axes of the conventional cell."]}, "run_times": {"relaxation_and_ground_state": ["The learned potential PET-MAD, first guess at the structure, which DFT may not use (32 atoms): 17 s on 4 vCPUs (AMD EPYC).", "r²SCAN single point, 2 runs (32 atoms): 16 s (16 k-points, spin-polarised) and 70 s (80 k-points) on 16 vCPUs.", "r²SCAN relaxation (32 atoms, 16 k-points, 7 steps): 21 s on 16 vCPUs (AMD EPYC).", "r²SCAN single point with band energies, 2 runs (32 atoms, 16 k-points): 22 s (bands at 26 k-points) and 41 s (bands at 75 k-points) on 16 vCPUs (AMD EPYC).", "Together these used 46 vCPU-minutes."]}}